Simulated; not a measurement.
{"formula": "Ti3NS3", "space_group": "P2_1/m", "property": "plasma frequency and Fermi velocity", "method": {"name": "r²SCAN", "program": "The DFT code and BoltzTraP2 26.3.1", "known_error": "In our tests on 28 metals, its plasma frequencies missed the measured ones by 13% in the median and were mostly too high, most of all in the magnets Fe and FeSn, at 1.7 and 2.6 times the measured."}, "notes": ["BoltzTraP2 interpolated the bands from 710 irreducible k-points. The sums over the Fermi surface are at 300 K, without spin–orbit coupling. The plasma frequency is Drude's, unscreened. All electrons are taken to have one mean free path λ, which isn't calculated. Correlations that make electrons heavier are left out."], "structure": {"cell": {"a": 6.766, "b": 3.298, "c": 9.441, "beta": 90.76}, "sites": [["Ti", "2e", 0.0936, 0.25, 0.3909], ["Ti", "2e", 0.1195, 0.25, 0.8402], ["Ti", "2e", 0.6827, 0.25, 0.3784], ["N", "2e", 0.1181, 0.25, 0.6194], ["S", "2e", 0.1322, 0.25, 0.1287], ["S", "2e", 0.6249, 0.25, 0.6257], ["S", "2e", 0.6303, 0.25, 0.1311]], "relaxed_in": "r²SCAN", "starting_structure": "a calculated one from the Alexandria database"}, "values": {"plasma_frequency_eV": 2.27, "rms_fermi_velocity_1e5_m_per_s": 2.59, "resistivity_times_mean_free_path_1e-16_ohm_m2": 26.5, "lowest_plasma_frequency_eV": 0.76, "highest_plasma_frequency_eV": 3.52, "resistivity_times_mean_free_path_along_best_axis_1e-16_ohm_m2": 12.4, "resistivity_times_mean_free_path_along_worst_axis_1e-16_ohm_m2": 161}, "ground_state": {"method": "r²SCAN", "program": "dft", "energy_above_hull_meV_per_atom": 94, "magnetic_order": "none"}, "notes_on_the_results": {"notes": ["The plasma frequency is 3.52 eV along b, 1.60 at 2° from c and 0.76 at 2° from the normal to the bc plane, with a root mean square of 2.27. On their own k-mesh, these sums have 0.44 states per eV and atom at the Fermi level.", "The resistivity times λ is 12.4 × 10⁻¹⁶ Ω m² along b, 37.8 at 2° from c and 161 at 2° from the normal to the bc plane, with a harmonic mean of 26.5."]}, "run_times": {"this_property": ["r²SCAN single point with band energies, 5 runs (14 atoms, 216 k-points): from 11 s (bands at 104 k-points) to 24 s (bands at 710 k-points) on 16 vCPUs (AMD EPYC), summing to 77 s.", "BoltzTraP2, band interpolation and Boltzmann transport, 3 runs (14 atoms, 5 bands): from 3 s (104 irreducible k-points) to 4 s (710 irreducible k-points) on 4 vCPUs (AMD EPYC), summing to 10 s.", "Together these used 21 vCPU-minutes."]}}